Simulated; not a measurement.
{"formula": "SrCeO3", "space_group": "Pnma", "property": "phonon spectrum", "method": {"name": "harmonic phonons by finite displacements in r²SCAN", "program": "The DFT code for the forces and phonopy 4.13 for the interpolation, with our own scripts for the force constants and sums", "known_error": "In our tests of r²SCAN on insulators without moments, the highest optical frequency at Γ, without any longitudinal shift, was typically 1.3% from the measured one (91 crystals) and the entropy at 298 K 1.2% (62), with nine in ten within about 6 and 4%, but one soft polar mode was 30% too low."}, "notes": ["The force constants are from frozen waves at 8 distinct wavevectors, on a superlattice that is at least 12 Å across.", "The LO–TO splitting is from Born charges and ε∞ found by perturbation theory with r²SCAN.", "The sums over the modes are given whether or not the crystal survives to each temperature, and leave out anharmonicity and thermal expansion.", "An instability between the calculated wavevectors could be missed, as could a weak one to a uniform strain.", "The Debye temperature is that of a Debye spectrum with the same mean frequency, and can lie far from the usual one, which rests on the sound waves.", "The dispersion's lines are in the reciprocal axes of the conventional cell, and run from Γ up to the wave that doubles the primitive cell. A point with * is interpolated, which is least sure for the lowest branches, and can make a real mode imaginary. At ζ = 0 the longitudinal modes have their shift for that direction.", "Wavevectors q are in the reciprocal axes of the conventional cell.", "The remaining notes are on the crystal's structure and ground state.", "The gap in r²SCAN is typically 20 to 30% too narrow, by our tests."], "caution": "The crystal's structure or ground state is in some doubt; see the notes after the results.", "values": {"has_imaginary_modes": false, "highest_frequency_cm-1": 657, "optical_frequencies_at_gamma_cm-1": [73, 77, 87, 94, 99, 101, 109, 111, 114, 116, 119, 120, 133, 140, 141, 156, 156, 162, 178, 182, 183, 195, 195, 198, 203, 212, 214, 225, 227, 236, 243, 268, 276, 285, 290, 292, 313, 315, 316, 323, 324, 328, 334, 341, 341, 347, 354, 363, 364, 367, 373, 390, 399, 408, 586, 638, 657], "frequencies_at_zone_boundary_cm-1": {"q = (1/2, 0, 1/2)": [48, 48, 69, 69, 97, 97, 97, 97, 99, 99, 100, 100, 117, 117, 127, 127, 149, 149, 158, 158, 161, 161, 174, 174, 177, 177, 195, 195, 235, 235, 238, 238, 240, 240, 281, 281, 292, 292, 295, 295, 311, 311, 316, 316, 320, 320, 346, 346, 366, 366, 369, 369, 401, 401, 414, 414, 602, 602, 630, 630], "q = (0, 1/2, 0)": [54, 54, 57, 57, 73, 73, 99, 99, 100, 100, 118, 118, 125, 125, 132, 132, 145, 145, 157, 157, 162, 162, 181, 181, 197, 197, 201, 201, 221, 221, 222, 222, 240, 240, 280, 280, 283, 283, 300, 300, 320, 320, 328, 328, 332, 332, 345, 345, 364, 364, 379, 379, 381, 381, 383, 383, 584, 584, 648, 648], "q = (0, 0, 1/2)": [62, 62, 69, 69, 82, 82, 87, 87, 96, 96, 100, 100, 135, 135, 138, 138, 141, 141, 156, 156, 158, 158, 179, 179, 188, 188, 201, 201, 217, 217, 221, 221, 266, 266, 282, 282, 283, 283, 297, 297, 311, 311, 312, 312, 330, 330, 336, 336, 352, 352, 364, 364, 400, 400, 405, 405, 614, 614, 631, 631], "q = (1/2, 1/2, 0)": [65, 65, 65, 65, 84, 84, 84, 84, 100, 100, 100, 100, 145, 145, 145, 145, 156, 156, 156, 156, 168, 168, 168, 168, 190, 190, 190, 190, 228, 228, 228, 228, 254, 254, 254, 254, 301, 301, 301, 301, 315, 315, 315, 315, 342, 342, 342, 342, 361, 361, 361, 361, 389, 389, 389, 389, 625, 625, 625, 625], "q = (1/2, 0, 0)": [67, 67, 69, 69, 81, 81, 89, 89, 103, 103, 106, 106, 119, 119, 137, 137, 147, 147, 163, 163, 166, 166, 178, 178, 182, 182, 203, 203, 229, 229, 232, 232, 245, 245, 269, 269, 275, 275, 310, 310, 312, 312, 328, 328, 336, 336, 345, 345, 361, 361, 368, 368, 377, 377, 399, 399, 618, 618, 630, 630], "q = (0, 1/2, 1/2)": [69, 69, 74, 74, 80, 80, 81, 81, 96, 96, 104, 104, 125, 125, 132, 132, 157, 157, 160, 160, 167, 167, 169, 169, 183, 183, 199, 199, 220, 220, 223, 223, 268, 268, 278, 278, 284, 284, 289, 289, 309, 309, 319, 319, 331, 331, 344, 344, 348, 348, 361, 361, 398, 398, 405, 405, 623, 623, 625, 625], "q = (1/2, 1/2, 1/2)": [77, 77, 77, 77, 87, 87, 87, 87, 101, 101, 101, 101, 118, 118, 118, 118, 146, 146, 146, 146, 167, 167, 167, 167, 198, 198, 198, 198, 236, 236, 236, 236, 260, 260, 260, 260, 288, 288, 288, 288, 312, 312, 312, 312, 340, 340, 340, 340, 364, 364, 364, 364, 406, 406, 406, 406, 618, 618, 618, 618]}, "dispersion_cm-1": {"(ζ, 0, 0)": {"ζ = 0": [0, 0, 0, 73, 77, 90, 94, 99, 101, 109, 111, 114, 116, 119, 120, 133, 140, 145, 156, 158, 162, 178, 182, 183, 195, 196, 198, 203, 212, 214, 225, 232, 236, 268, 276, 285, 289, 290, 292, 313, 315, 316, 323, 324, 333, 334, 341, 341, 347, 354, 363, 364, 373, 390, 399, 407, 586, 603, 638, 657], "ζ = 1/4*": [40, 41, 76, 83, 84, 84, 88, 91, 95, 98, 106, 108, 115, 121, 127, 131, 134, 148, 162, 163, 166, 171, 181, 184, 184, 195, 202, 207, 217, 220, 230, 233, 235, 266, 269, 270, 282, 282, 296, 313, 317, 318, 321, 330, 333, 336, 347, 348, 350, 363, 363, 364, 368, 384, 400, 405, 600, 607, 632, 651], "ζ = 1/2": [67, 67, 69, 69, 81, 81, 89, 89, 103, 103, 106, 106, 119, 119, 137, 137, 147, 147, 163, 163, 166, 166, 178, 178, 182, 182, 203, 203, 229, 229, 232, 232, 245, 245, 269, 269, 275, 275, 310, 310, 312, 312, 328, 328, 336, 336, 345, 345, 361, 361, 368, 368, 377, 377, 399, 399, 618, 618, 630, 630]}, "(0, ζ, 0)": {"ζ = 0": [0, 0, 0, 77, 87, 88, 94, 99, 101, 109, 111, 116, 119, 120, 122, 133, 140, 141, 156, 156, 162, 182, 183, 195, 195, 198, 203, 209, 212, 214, 225, 227, 236, 243, 268, 276, 285, 290, 313, 315, 316, 323, 324, 328, 330, 334, 341, 341, 347, 356, 363, 367, 373, 390, 399, 408, 583, 586, 638, 657], "ζ = 1/4*": [28, 30, 54, 72, 76, 79, 88, 93, 107, 108, 117, 121, 122, 127, 130, 132, 135, 142, 145, 158, 168, 175, 177, 194, 195, 195, 205, 209, 210, 216, 225, 226, 238, 242, 273, 276, 286, 289, 298, 312, 320, 321, 321, 326, 335, 336, 340, 347, 358, 362, 363, 366, 375, 387, 394, 401, 583, 585, 641, 654], "ζ = 1/2": [54, 54, 57, 57, 73, 73, 99, 99, 100, 100, 118, 118, 125, 125, 132, 132, 145, 145, 157, 157, 162, 162, 181, 181, 197, 197, 201, 201, 221, 221, 222, 222, 240, 240, 280, 280, 283, 283, 300, 300, 320, 320, 328, 328, 332, 332, 345, 345, 364, 364, 379, 379, 381, 381, 383, 383, 584, 584, 648, 648]}, "(0, 0, ζ)": {"ζ = 0": [0, 0, 0, 73, 77, 87, 95, 99, 101, 109, 111, 114, 116, 119, 120, 140, 141, 141, 156, 156, 162, 178, 182, 195, 195, 198, 198, 208, 212, 223, 225, 227, 236, 243, 268, 276, 285, 292, 302, 313, 316, 323, 324, 328, 331, 341, 341, 347, 354, 359, 363, 364, 367, 373, 399, 408, 586, 597, 638, 657], "ζ = 1/4*": [38, 40, 73, 76, 76, 87, 89, 98, 98, 98, 100, 103, 115, 124, 130, 135, 138, 145, 147, 159, 166, 173, 187, 191, 194, 200, 201, 203, 208, 215, 217, 228, 248, 262, 272, 277, 290, 290, 292, 295, 317, 318, 319, 324, 326, 334, 337, 345, 348, 365, 366, 366, 379, 384, 404, 409, 601, 602, 631, 651], "ζ = 1/2": [62, 62, 69, 69, 82, 82, 87, 87, 96, 96, 100, 100, 135, 135, 138, 138, 141, 141, 156, 156, 158, 158, 179, 179, 188, 188, 201, 201, 217, 217, 221, 221, 266, 266, 282, 282, 283, 283, 297, 297, 311, 311, 312, 312, 330, 330, 336, 336, 352, 352, 364, 364, 400, 400, 405, 405, 614, 614, 631, 631]}}, "density_of_states": {"bin_width_cm-1": 40, "percent_of_modes": [0, 7, 14, 12, 12, 8, 6, 11, 11, 8, 3, 0, 0, 0, 1, 5, 1]}, "mean_frequency_cm-1": 247, "mean_frequency_by_element_cm-1": {"Sr": 127, "Ce": 168, "O": 314}, "debye_temperature_of_the_mean_frequency_K": 475, "widest_gap_cm-1": 169, "branch_groups": [{"branches": 56, "range_cm-1": [0, 414], "kinetic_energy_percent": {"O": 57, "Sr": 21, "Ce": 21}}, {"branches": 4, "range_cm-1": [583, 657], "kinetic_energy_percent": {"O": 97}}], "zero_point_energy_meV_per_atom": 46.0, "vibrational_free_energy_meV_per_atom": {"50 K": 46, "100 K": 43, "200 K": 29, "298 K": 6, "600 K": -105, "1000 K": -310}, "vibrational_entropy_J_per_K_mol_atoms": {"50 K": 2.3, "100 K": 7.8, "200 K": 18.5, "298 K": 26.7, "600 K": 42.8, "1000 K": 55.2}, "isochoric_heat_capacity_J_per_K_mol_atoms": {"50 K": 4.9, "100 K": 11.6, "200 K": 18.9, "298 K": 21.7, "600 K": 24.0, "1000 K": 24.6}, "isochoric_specific_heat_at_298_K_J_per_g_K": 0.393, "mean_on_site_force_constant_N_per_m": {"Sr": 103, "Ce": 295, "O": 111}, "rms_displacement_along_one_axis_at_298_K_Å": {"Sr": 0.094, "Ce": 0.065, "O": 0.107}, "rms_displacement_along_one_axis_at_0_K_Å": {"Sr": 0.043, "Ce": 0.031, "O": 0.065}, "rms_displacement_by_axis_at_298_K_Å": {"Sr": {"a": 0.087, "b": 0.102, "c": 0.091}, "Ce": {"a": 0.064, "b": 0.066, "c": 0.066}, "O": {"a": 0.104, "b": 0.113, "c": 0.103}}}, "structure": {"cell": {"a": 6.172, "b": 8.599, "c": 6.008}, "sites": [["Sr", "4c", 0.0479, 0.25, 0.4864], ["Ce", "4a", 0, 0, 0], ["O", "4c", 0.4542, 0.25, 0.6083], ["O", "8d", 0.2015, 0.5585, 0.7009]], "relaxed_in": "r²SCAN", "starting_structure": "a calculated one from the Materials Project"}, "ground_state": {"method": "r²SCAN", "program": "dft", "energy_above_hull_meV_per_atom": 21, "magnetic_order": "none"}, "notes_on_the_results": {"notes": ["The optical frequencies at Γ are without the shift of the longitudinal modes, which takes none above the highest.", "The zone's boundary is listed only where a wave doubles the cell. The softest mode there has 52% of its kinetic energy on Sr, 25% on O and 23% on Ce, and moves the atoms mostly along b. O moves furthest.", "The remaining notes are on the crystal's structure and ground state.", "Learned potentials relaxed some other structures of this formula and put them higher, and DFT didn't calculate them, so one may still be lower."]}, "run_times": {"this_property": ["r²SCAN single point (20 atoms, 64 k-points): 20 s on 4 vCPUs (AMD EPYC).", "r²SCAN single point, 80 runs: from 11 s (20 atoms, 64 k-points) to 44 s (40 atoms, 32 k-points) on 16 vCPUs (AMD EPYC), summing to 35 min.", "r²SCAN DFPT permittivity and Born charges with their ground state (20 atoms, 72 k-points, 288-point k-mesh for the field's response in a reduced basis): 3.4 min on 16 vCPUs (AMD EPYC).", "phonopy, phonon spectrum and thermal properties from given force constants (20 atoms): 6 s on 4 vCPUs (Intel Xeon).", "phonopy, phonon density of states from given force constants (20 atoms): 2 s on 4 vCPUs (Intel Xeon).", "phonopy, phonon dispersion from given force constants (20 atoms): 2 s on 4 vCPUs (Intel Xeon).", "Together these used 10 vCPU-hours."]}}